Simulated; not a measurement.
{"material": "amorphous Zr₉₁Ta₉ oxide", "family": "optical oxide films and glasses", "design": {"base": "Zr", "second": "Ta", "second_percent": 9, "third": null, "third_percent": 0, "fourth": null, "fourth_percent": 0}, "nominal_atomic_percent": {"O": 67.16, "Ta": 2.96, "Zr": 29.89}, "method": "One cell of this glass, which learned potentials quenched from the melt and DFT then relaxed. One cell's values scatter about the glass's. Springs kept the hot anions from pairing. So fast a quench leaves more disorder than a real glass has, and the composition may really crystallise or unmix. VASP then calculated the cells in r²SCAN+rVV10 at one k-point, without spin. A cell counts as relaxed if no force is over 0.15 eV/Å. A learned potential proposes how the ions follow a strain or a field, and directions in which it slides are pinned. That can leave one cell's modulus a fifth too high. The moduli are Voigt's averages, an upper bound. Neighbours are counted within 1.32 times the cation's usual distance to its three nearest anions, and their means are over the cations. The mean bond length averages each kind of bond's median. The formation energy is from the elements' crystals and molecules, whose runs had their own cutoff and k-meshes, with no correction. The electrons' responses are plain r²SCAN's. The spectrum is of independent electrons on a finer mesh, with the empty bands raised by HSE06's shift. Tauc's line is fitted where α is 30,000 to 200,000 per cm, and no gap is given where it ends well below the cells' lowest transitions. The index is at 633 nm, from ε∞ in a finite field, with that spectrum's dispersion.", "check_against_measurements": {"summary": "Against measurements on dense films and bulk glasses of oxides and oxynitrides, this method's mean error, and its root-mean-square error in a change, were: density 1% low and 5% (45 cases); Young's modulus 18% low and 21% (29 cases); index 1% high and 3% (34 cases); dielectric constant κ 3% low and 37% (76 cases); Tauc gap 13% low and 23% (31 cases, and 1 with no value). Over amorphous materials of all sorts, they were 1% high and 2% for 50 bond lengths, and 1% high and 13% for 53 coordination numbers. No formation energy or thermal conductivity was compared.", "properties": {"density": {"bar": "met", "least_change_taken_as_resolved": "12%"}, "Young's modulus": {"bar": "missed, with an error in a change of 21% (23% among films), against a bar of 11% and 64% for predicting no change", "least_change_taken_as_resolved": "26%"}, "refractive index": {"bar": "missed, with an error in a change of 4.1% among films, against a bar of 3.5% and 19% for predicting no change", "least_change_taken_as_resolved": "7%"}, "dielectric constant κ": {"bar": "missed, with an error in a change of 37% (45% among films), against a bar of 15% and 90% for predicting no change", "least_change_taken_as_resolved": "57%"}, "Tauc gap": {"bar": "missed, with an error in a change of 23%, against a bar of 9% and 39% for predicting no change", "least_change_taken_as_resolved": "26%"}, "mean bond length": {"bar": "missed, with an error in a change of 2.7% among films, against a bar of 2% and 22% for predicting no change", "least_change_taken_as_resolved": "4%"}, "mean coordination number": {"bar": "missed, with an error in a change of 13% (15% among films), against a bar of 10% and 69% for predicting no change", "least_change_taken_as_resolved": "17%"}}}, "known_limit": "In the comparison with measurements, five of nine films with much La or Zr had a calculated κ of 1.6 to 1.8 times the measured one, though two of LaLuO₃ had a third too little. So a rise in κ that comes from adding either may not be real.", "atoms_in_the_cell": {"O": 68, "Ta": 4, "Zr": 29}, "density_g_per_cm3": 6.04, "youngs_modulus_gpa": 139.988, "mean_coordination": 6.636, "mean_bond_length_angstrom": 2.131, "formation_energy_ev_per_atom": -3.588, "static_dielectric_constant": 24.958, "refractive_index": 2.215, "tauc_gap_ev": 4.963, "bulk_modulus_gpa": 132.945, "shear_modulus_gpa": 52.845, "electronic_dielectric_constant": 4.732, "hse06_gap_between_levels_at_gamma_ev": 4.968, "failures": [], "structure_from_the_learned_potential": {"cubic_cell_side_angstrom": 10.714, "positions_angstrom": {"O": [[9.584, 2.104, 5.955], [10.635, 1.32, 3.686], [0.548, 6.797, 7.276], [6.715, 3.93, 1.983], [9.127, 2.599, 10.218], [9.254, 3.337, 2.193], [3.951, 3.264, 8.659], [6.269, 9.669, 1.958], [8.437, 8.935, 0.523], [1.409, 6.656, 4.581], [4.235, 6.055, 10.198], [1.885, 3.455, 10.675], [2.826, 4.557, 6.431], [8.372, 7.026, 8.981], [10.056, 5.457, 3.555], [2.021, 0.993, 10.263], [4.873, 0.631, 9.277], [8.389, 9.503, 3.849], [0.408, 8.715, 1.279], [2.331, 5.694, 8.801], [3.963, 10.658, 0.74], [5.333, 1.822, 6.665], [2.384, 8.632, 7.347], [2.21, 5.791, 2.278], [2.531, 9.54, 4.906], [1.383, 3.571, 3.659], [7.254, 0.194, 5.776], [5.3, 9.578, 7.36], [6.585, 6.595, 1.558], [8.448, 5.298, 0.247], [10.342, 0.781, 8.548], [8.196, 4.064, 4.551], [3.677, 2.816, 4.58], [9.214, 7.094, 2.044], [9.711, 7.713, 5.544], [7.573, 2.401, 7.828], [5.865, 8.458, 4.112], [10.349, 4.293, 8.932], [4.918, 6.963, 7.213], [6.397, 2.223, 4.124], [3.3, 2.149, 2.06], [3.826, 7.126, 4.677], [5.572, 4.621, 6.288], [5.763, 1.592, 1.232], [0.279, 8.849, 3.735], [3.058, 8.59, 2.191], [8.193, 0.791, 2.362], [10.334, 0.454, 0.534], [7.298, 7.551, 6.358], [6.712, 3.413, 10.19], [5.749, 8.836, 9.88], [7.489, 6.416, 4.04], [4.729, 4.994, 3.672], [4.596, 0.064, 3.748], [10.468, 8.66, 9.366], [7.344, 0.54, 10.104], [1.231, 2.626, 7.83], [6.309, 5.585, 8.959], [2.812, 8.885, 9.785], [10.591, 4.529, 5.811], [0.772, 6.489, 0.023], [2.901, 0.57, 7.559], [4.294, 4.023, 0.909], [1.545, 0.132, 2.414], [8.141, 4.785, 7.031], [7.963, 9.707, 8.024], [10.481, 10.056, 6.284], [1.74, 1.546, 5.649]], "Ta": [[5.759, 10.376, 0.282], [3.897, 8.979, 3.793], [0.207, 1.173, 6.736], [3.68, 9.808, 8.238]], "Zr": [[10.125, 10.417, 2.557], [8.237, 4.217, 9.037], [8.995, 5.851, 5.537], [3.705, 2.084, 10.682], [0.933, 4.747, 7.463], [6.54, 0.648, 7.899], [2.778, 5.085, 4.245], [1.409, 7.595, 8.913], [7.784, 2.31, 1.008], [0.378, 2.326, 9.82], [3.424, 2.443, 6.715], [10.104, 3.26, 4.098], [2.119, 1.633, 3.616], [5.928, 5.14, 0.292], [6.965, 3.196, 6.026], [4.342, 5.241, 8.144], [9.197, 10.235, 9.842], [0.576, 7.128, 2.699], [8.484, 9.259, 6.01], [8.322, 5.166, 2.435], [2.536, 5.29, 0.332], [4.976, 3.068, 2.872], [6.608, 7.681, 8.322], [1.026, 8.319, 5.66], [6.671, 0.249, 3.775], [2.0, 9.921, 0.755], [9.446, 7.199, 10.657], [7.378, 8.087, 2.585], [5.641, 6.55, 5.223]]}}, "structure_relaxed_by_dft": {"cubic_cell_side_angstrom": 10.701, "positions_angstrom": {"O": [[9.568, 2.111, 5.937], [10.631, 1.311, 3.682], [0.568, 6.782, 7.263], [6.705, 3.929, 1.987], [9.111, 2.592, 10.204], [9.254, 3.328, 2.184], [3.942, 3.254, 8.654], [6.24, 9.653, 1.961], [8.42, 8.934, 0.54], [1.409, 6.654, 4.573], [4.243, 6.054, 10.178], [1.881, 3.444, 10.672], [2.826, 4.551, 6.428], [8.368, 7.057, 8.985], [10.063, 5.451, 3.539], [2.018, 0.979, 10.219], [4.871, 0.631, 9.265], [8.377, 9.487, 3.849], [0.376, 8.718, 1.272], [2.322, 5.672, 8.816], [3.942, 10.65, 0.739], [5.338, 1.819, 6.658], [2.382, 8.623, 7.339], [2.205, 5.769, 2.283], [2.517, 9.556, 4.881], [1.4, 3.554, 3.666], [7.25, 0.204, 5.77], [5.302, 9.566, 7.341], [6.561, 6.597, 1.56], [8.424, 5.294, 0.249], [10.309, 0.79, 8.533], [8.194, 4.067, 4.533], [3.686, 2.798, 4.575], [9.197, 7.087, 2.045], [9.711, 7.7, 5.557], [7.577, 2.393, 7.818], [5.851, 8.45, 4.111], [10.331, 4.306, 8.927], [4.903, 6.956, 7.205], [6.383, 2.224, 4.119], [3.299, 2.138, 2.052], [3.811, 7.142, 4.673], [5.575, 4.605, 6.291], [5.755, 1.583, 1.238], [0.267, 8.833, 3.73], [3.024, 8.557, 2.184], [8.178, 0.783, 2.358], [10.318, 0.466, 0.522], [7.29, 7.541, 6.348], [6.692, 3.4, 10.183], [5.728, 8.834, 9.857], [7.481, 6.411, 4.034], [4.723, 5.001, 3.701], [4.578, 0.072, 3.737], [10.473, 8.656, 9.367], [7.332, 0.539, 10.092], [1.224, 2.622, 7.824], [6.321, 5.58, 8.941], [2.811, 8.86, 9.772], [10.582, 4.528, 5.805], [0.769, 6.481, 0.05], [2.904, 0.569, 7.547], [4.293, 4.023, 0.914], [1.542, 0.128, 2.393], [8.14, 4.783, 7.024], [7.955, 9.69, 8.015], [10.471, 10.048, 6.272], [1.747, 1.53, 5.646]], "Ta": [[5.744, 10.374, 0.288], [3.882, 8.965, 3.776], [0.207, 1.181, 6.73], [3.687, 9.795, 8.235]], "Zr": [[10.106, 10.399, 2.551], [8.226, 4.198, 9.022], [8.981, 5.844, 5.53], [3.703, 2.09, 10.664], [0.939, 4.737, 7.459], [6.535, 0.65, 7.889], [2.752, 5.087, 4.244], [1.416, 7.576, 8.901], [7.779, 2.306, 1.007], [0.376, 2.315, 9.818], [3.432, 2.434, 6.691], [10.112, 3.261, 4.084], [2.133, 1.598, 3.617], [5.939, 5.145, 0.29], [6.973, 3.188, 6.009], [4.349, 5.23, 8.14], [9.18, 10.214, 9.819], [0.581, 7.121, 2.682], [8.485, 9.246, 5.994], [8.311, 5.157, 2.442], [2.545, 5.277, 0.34], [4.961, 3.07, 2.869], [6.602, 7.684, 8.31], [1.029, 8.316, 5.654], [6.652, 0.254, 3.775], [1.982, 9.915, 0.732], [9.444, 7.186, 10.659], [7.373, 8.083, 2.574], [5.625, 6.542, 5.212]]}}, "run_times": ["melt and quench on the learned potential PET-MAD-S 1.6 (with VASP's single points, to correct its pressure), 6 runs (97 to 101 atoms): 7,078 to 13,055 s each on 4 vCPUs (AMD EPYC).", "r²SCAN+rVV10 relaxation in VASP, 6 runs (97 to 101 atoms): 347 to 801 s each on 16 vCPUs (AMD EPYC).", "r²SCAN response to a field in VASP, 4 runs (97 to 101 atoms): 1,523 to 2,778 s each on 16 vCPUs (AMD EPYC, Intel Xeon).", "r²SCAN+rVV10 force constants in VASP, 4 runs (97 to 101 atoms): 489 to 729 s each on 16 vCPUs (AMD EPYC, Intel Xeon).", "r²SCAN+rVV10 elastic constants in VASP, 6 runs (97 to 101 atoms): 647 to 1,115 s each on 16 vCPUs (AMD EPYC, Intel Xeon).", "HSE06 levels in VASP, 4 runs (97 to 101 atoms): 182 to 257 s each on 16 vCPUs (AMD EPYC, Intel Xeon).", "r²SCAN optical spectrum in VASP, 4 runs (97 to 101 atoms): 558 to 719 s each on 16 vCPUs (AMD EPYC, Intel Xeon)."]}